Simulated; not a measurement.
{"formula": "La5Au2Bi", "space_group": "I4/mcm", "property": "Mössbauer parameters", "of": {"nucleus": "197Au"}, "method": {"name": "r²SCAN", "program": "dft", "known_error": "Those of linear gold(I) were 11 to 38% too small, and those of square-planar gold(III) up to 1.9 mm/s off, most of all where the measured one is near zero. These runs use the DFT code's usual PAW data, as the ground state did."}, "notes": ["The hyperfine field rests on the calculated magnetic order, leaves out its orbital and dipolar parts, which can be as large, and isn't given as a value. It has hardly been tested at this nucleus, and may be several times off.", "Spin–orbit coupling is left out, which can move the gradients at and beside Au and Bi. In our tests it moved some heavy elements' by next to nothing, and Bi's in Bi₂Se₃ by over half.", "The gradients are those of the magnetic state, whose order, uneven filling of the orbitals or slight distortion can give a site a gradient or an asymmetry that the structure's symmetry forbids.", "Where the asymmetry is near 1, the signs and Vzz's axis say little.", "The line was fitted to shifts from −1.47 to +2.45 mm/s, so one outside that range may be further off."], "caution": "The crystal's structure or ground state is in some doubt; see the notes after the results.", "structure": {"cell": {"a": 8.535, "c": 13.881}, "sites": [["La", "4c", 0, 0, 0], ["La", "16l", 0.1553, 0.6553, 0.1419], ["Au", "8h", 0.362, 0.862, 0], ["Bi", "4a", 0, 0, 0.25]], "relaxed_in": "r²SCAN", "starting_structure": "a calculated one, made by putting other elements into a structure from the Materials Project or the Crystallography Open Database and relaxing it with the learned potential PET-OMat"}, "values": {"sites": {"Au": {"isomer_shift_mm_per_s": null, "quadrupole_splitting_mm_per_s": 0.79, "Vzz_1e21_V_per_m2": 6.51, "asymmetry": 0.98, "contact_hyperfine_field_T": null}}}, "ground_state": {"method": "r²SCAN", "program": "dft", "energy_above_hull_meV_per_atom": 30, "magnetic_order": "ferromagnetic"}, "notes_on_the_results": {"notes": ["The parameters are for atoms at rest. Velocities are for the γ ray of 77.3 keV. The splitting has the sign of eQVzz, for the ground level's tabulated quadrupole moment Q of +547 mb (Stone, IAEA, INDC(NDS)-0833, 2021).", "At Au the isomer shift comes out as +6.91 mm/s.", "At Au the asymmetry is so near 1 that the quadrupole splitting and Vzz have no sign.", "At Au the calculation gives a contact hyperfine field of +22.7 T, counted as positive along the crystal's net spin moment.", "The isomer shift is against a source in Pt, from the density at the nucleus by a straight line that is fitted to the measured shifts of 12 sites. It misses those by nearly a fifth of their range, so the shift isn't given as a value.", "The remaining notes are on the crystal's structure and ground state.", "DFT often gives a metal weak moments that the real one lacks, so this one's may not be real."]}, "run_times": {"this_property": ["r²SCAN single point with electric field gradients (16 atoms, 432 k-points, spin-polarised): 3.6 min on 16 vCPUs (Intel Xeon).", "r²SCAN single point with electric field gradients on a coarser k-mesh as a check (16 atoms, 200 k-points, spin-polarised): 5.7 min on 4 vCPUs (Intel Xeon).", "Together these used 81 vCPU-minutes."]}}